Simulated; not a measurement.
{"formula": "BAs", "space_group": "F-43m", "property": "point defect", "of": {"defect": "Be on B's site"}, "method": {"name": "DD-RSH-CAM supercell at one k-point, with the atoms relaxed from where r²SCAN left them after a search in PBEsol, and corrected for its size, with r²SCAN's changes of energy in a larger supercell of 128 atoms", "program": "VASP 6.6.1, with our DFT code for the band gap and the permittivities, and pydefect 0.10.1 for the correction", "known_error": "Four deep acceptors' levels were 0.4 to 1.2 eV deeper than measured; those tests had no larger supercell and no relaxation in the hybrid."}, "notes": ["Charges from +1 to −1 were calculated, in a supercell of 54 atoms whose images lie 10.1 Å apart. There, at one mean-value k-point, away from Γ, VASP relaxed six defect structures with PBEsol, and then, with r²SCAN, the best at each charge that the defect held. A relaxation stops, often at its first step in the second functional, once it is predicted to gain under 4 meV more in the first or 8 meV in the second, and that gain is counted. One that runs out of steps may have up to 50 meV left. The size correction (after Kumagai and Oba) uses a static permittivity of 9.4.", "The remaining notes are on the crystal's structure and ground state.", "The gap in r²SCAN is typically 20 to 30% too narrow, by our tests."], "caution": "Some of these results are doubtful; see the notes after them.", "values": {}, "structure": {"cell": {"a": 4.784}, "sites": [["B", "4a", 0, 0, 0], ["As", "4c", 0.25, 0.25, 0.25]], "relaxed_in": "r²SCAN", "starting_structure": "a measured one from the Crystallography Open Database"}, "ground_state": {"method": "r²SCAN", "program": "our DFT code", "energy_above_hull_meV_per_atom": 19, "magnetic_order": "none"}, "notes_on_the_results": {"notes": ["VASP then relaxed the perfect cell and three of the defect's structures in DD-RSH-CAM, on the same lattice. The perfect cell's atoms hardly moved. The valence-band top is the perfect cell's highest level, moved by r²SCAN's step from its k-point to the true top, and the gap of 1.8 eV is DD-RSH-CAM's by our DFT code. DD-RSH-CAM's share of exact exchange falls from 100% at short range to 11% at long range, which is the inverse of the crystal's electronic permittivity, and is half way between at 0.4 Å.", "With r²SCAN, VASP also relaxed the states that are stable or nearly so in a larger supercell, of 128 atoms whose images lie 13.5 Å apart, and corrected them likewise. That changed their energies by −0.14 eV at +1 and −0.05 eV at −1. DD-RSH-CAM wasn't run in that cell, and its energies at those charges are given the same changes.", "Its levels in DD-RSH-CAM aren't settled, since at a charge of +1 and 0 a carrier has a wide orbital, which in so small a cell gains up to 0.2 eV too much by exchange with itself.", "Counting from the valence-band top, the study from r²SCAN's energies, in HSE06's gap of 1.8 eV, has (0/−1) shallow, about 0.074 eV from the valence-band top by a hydrogen-like model.", "These further numbers aren't settled. By DD-RSH-CAM's own states, at +1, 0 and −1, (+1/0) lies 0.22 eV above the valence-band top, and (0/−1) lies 0.29 eV above the valence-band top. The energy of so spread a hole depends on the cell. At its one k-point, the perfect crystal's highest filled level lies 0.31 eV below the valence-band top, and the hole gains up to 0.22 eV by exchange with itself."]}, "run_times": {"this_property": ["Our DFT code, r²SCAN DFPT permittivity and Born charges with their ground state (2 atoms, 7×7×7 k-mesh, 7×7×7 k-mesh for the density and further k-points of its own for the field's response): 8 s on 4 vCPUs (Intel Xeon Platinum 8488C).", "Our DFT code, RPA@r²SCAN dielectric matrix at one q-point with its ground state (2 atoms, 16 k-points, 246 empty bands, 150 eV screening cutoff): 2 s on 4 vCPUs (AMD EPYC).", "Our DFT code, DD-RSH-CAM single point (2 atoms, 8×8×8 k-mesh): 5 s on 16 vCPUs (AMD EPYC).", "Our DFT code, DD-RSH-CAM's screened stand-in single point with band energies (2 atoms, 8×8×8 k-mesh, bands at 2 k-points): 12 s on 16 vCPUs (AMD EPYC).", "Our DFT code, r²SCAN single point (2 atoms, 7×7×7 k-mesh): 3 s on 4 vCPUs (AMD EPYC).", "Our DFT code, HSE06 single point with band energies (2 atoms, 8×8×8 k-mesh, bands at 2 k-points): 8 s on 16 vCPUs (AMD EPYC).", "Our DFT code, r²SCAN single point with band energies (2 atoms, 9×9×9 k-mesh, bands at 4 k-points): 4 s on 4 vCPUs (AMD EPYC).", "Our DFT code, r²SCAN DFPT Γ-point phonons, permittivity and Born charges with their ground state (2 atoms, 7×7×7 k-mesh, 7×7×7 k-mesh for the density and further k-points of its own for the field's response): 9 s on 4 vCPUs (AMD EPYC).", "pydefect, finite-size charge corrections, 10 runs: 2 s each on 4 vCPUs (Intel Xeon), summing to 20 s.", "Its runs, timed or not, include those on the perfect crystal, and the semilocal search for the defect's structures."]}}